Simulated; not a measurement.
{"formula": "AgF2", "space_group": "I4/mcm", "property": "elastic stiffness", "method": {"name": "r²SCAN, from the stresses under strains of about 1% with the atoms relaxed, at 0 K", "program": "dft", "known_error": "In our tests of r²SCAN on semiconductors and insulators without moments, the bulk modulus was typically 6% from the measured one (167 crystals), and the shear modulus 4%, mostly too high (57). The strained cells have tetrahedra with Blöchl's correction."}, "notes": ["The constants are the independent ones, in Voigt's notation, with x along a and y in the plane of a and b.", "The first three moduli are a polycrystal's, as Hill's means of Reuss's and Voigt's bounds, and they give the sound speeds and the Debye temperature. The hydrostatic bulk modulus is a single crystal's, in the limit of zero pressure. The minimum conductivity is Cahill's estimate of what vibrations alone would carry in the same solid fully disordered, at high temperature, and isn't the crystal's.", "An elastically stable crystal can still have unstable vibrations."], "caution": "The crystal's structure or ground state is in some doubt; see the notes after the results.", "structure": {"cell": {"a": 5.533, "c": 10.828}, "sites": [["Ag", "4a", 0, 0, 0.25], ["Ag", "4d", 0, 0.5, 0], ["F", "16l", 0.1808, 0.6808, 0.1269]], "relaxed_in": "r²SCAN", "starting_structure": "a calculated one from the Alexandria database"}, "values": {"bulk_modulus_GPa": 63.6, "shear_modulus_GPa": 18.2, "young_modulus_GPa": 49.9, "poisson_ratio": 0.37, "elastically_stable": true, "elastic_constants_GPa": {"C11": 83.3, "C12": 44.5, "C13": 54.1, "C33": 111, "C44": 14.9, "C66": 21.1}, "density_g_per_cm3": 5.85, "hydrostatic_bulk_modulus_GPa": 62.5, "bulk_modulus_bounds_GPa": [62.5, 64.8], "shear_modulus_bounds_GPa": [17.9, 18.5], "universal_anisotropy_index": 0.21, "bulk_over_shear_modulus": 3.49, "young_moduli_along_x_y_z_GPa": [51.2, 51.2, 65.6], "linear_compressibilities_along_x_y_z_per_TPa": [6.84, 6.84, 2.34], "longitudinal_sound_speed_km_per_s": 3.88, "transverse_sound_speed_km_per_s": 1.77, "mean_sound_speed_km_per_s": 1.99, "debye_temperature_K": 247, "minimum_lattice_thermal_conductivity_W_per_m_K": 0.72}, "measured": ["Measured on AgF2 (Pbca): density 5.942 g/cm³ (293 K).", "Measured on AgF2 (orthorhombic, Pbca): density 5.942 g/cm³."], "ground_state": {"method": "r²SCAN", "program": "dft", "energy_above_hull_meV_per_atom": 23, "magnetic_order": "none"}, "notes_on_the_results": {"notes": ["The remaining notes are on the crystal's structure and ground state.", "The crystal lies 23 meV per atom above another structure of this formula, a measured one (COD 1509321) in space group Pbca.", "In r²SCAN, a gap as narrow as this crystal's is often half the real one, or less."]}, "run_times": {"this_property": ["r²SCAN relaxation in a fixed cell for the elastic constants, 5 runs (12 atoms, 12×12×12 k-mesh): from 9 s (2 steps) to 58 s (6 steps) on 16 vCPUs (Intel Xeon), summing to 2.7 min.", "r²SCAN single point for the elastic constants (12 atoms, 12×12×12 k-mesh): 7 s on 16 vCPUs (Intel Xeon).", "Together these used 45 vCPU-minutes."]}}